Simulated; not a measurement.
{"formula": "LiRu2B2", "space_group": "P4/mbm", "property": "Bader charges", "method": {"name": "r²SCAN, with Bader's analysis of the density", "program": "our DFT code", "known_error": "In our tests on over 100 crystals, our DFT code's and VASP's mean charges of an element differed by 0.01 e in the median, and by about 0.3 e at most, in perchlorates, where our DFT code's match a calculation with all the electrons."}, "notes": ["A Bader charge is not an oxidation state: in a salt it's usually smaller, and in an alloy it also counts how the atoms share the space.", "Our own script averages the atoms' charges, and gives any maximum of the density on a bond between two like atoms of a non-metal or metalloid to those atoms.", "Electrons between the atoms, as in an electride, count as an atom's unless the density has a maximum there."], "structure": {"cell": {"a": 5.774, "c": 2.87}, "sites": [["Li", "2a", 0, 0, 0], ["Ru", "4h", 0.1708, 0.6708, 0.5], ["B", "4g", 0.3816, 0.8816, 0]], "relaxed_in": "r²SCAN", "starting_structure": "a calculated one from the Open Quantum Materials Database"}, "values": {"mean_charges_e": {"Li": 0.83, "Ru": -0.16, "B": -0.25}, "mean_basin_volumes_Å3": {"Li": 2.6, "Ru": 15.0, "B": 7.6}}, "ground_state": {"method": "r²SCAN", "program": "our DFT code", "energy_above_hull_meV_per_atom": 0, "magnetic_order": "none"}, "run_times": {"this_property": ["Our DFT code, r²SCAN single point with Bader charges (10 atoms, 900 k-points): 36 s on 4 vCPUs (Intel Xeon)."]}}